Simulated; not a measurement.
{"formula": "Ag5CuBr8", "space_group": "I-4", "property": "magnetic ground state among collinear orders", "method": {"name": "r²SCAN+U+rVV10 (U = 3 eV on Cu)", "program": "dft", "known_error": "It can choose the wrong order, or give one to a crystal that really has none, and on three antiferromagnets of divalent Cu in our tests, r²SCAN with a U made the strongest coupling 1.3 to 1.9 times the measured one. Its competing phases and elements may have used any of our builds. Put on one zero, their energies agreed within 0.13 meV per atom in nine of ten, but about one magnetic run in fifty ended in another state."}, "notes": ["The moments are spins alone, and a site's is that within a sphere whose radius is about 0.4 of its atom's shortest bond.", "A label such as Ag2 counts that element's sites, in the structure's order."], "caution": "Some of these results are doubtful; see the notes after them.", "structure": {"cell": {"a": 9.301, "c": 8.274}, "sites": [["Ag", "2a", 0, 0, 0], ["Ag", "8g", 0.2322, 0.257, 0.6124], ["Cu", "2c", 0, 0.5, 0.25], ["Br", "8g", 0.0352, 0.2568, 0.3558], ["Br", "8g", 0.0499, 0.2635, 0.8745]], "relaxed_in": "r²SCAN+U+rVV10 (U = 3 eV on Cu)", "starting_structure": "a calculated one from the Alexandria database"}, "values": {"magnetic_order": "ferromagnetic", "kind_of_order_is_decided_in_this_method": false, "net_moment_μB_per_formula_unit": 1.26, "magnetisation_T": 0.041, "site_moments_μB": {"Ag2": 0.07, "Cu": 0.32, "Br1": 0.08, "Br2": 0.05}, "spin_polarisation_at_fermi_level_percent": -23, "list_of_orders": [{"order": "spins opposed in half of the Cu–Cu pairs at 7.77 Å", "energy_meV_per_magnetic_atom": -0.4}, {"order": "parallel spins", "energy_meV_per_magnetic_atom": 0}, {"order": "spins opposed in all of the Cu–Cu pairs at 7.77 Å", "energy_meV_per_magnetic_atom": 1.0}, {"order": "no moments", "energy_meV_per_magnetic_atom": 70}]}, "ground_state": {"method": "r²SCAN+U+rVV10", "program": "dft", "energy_above_hull_meV_per_atom": 37}, "notes_on_the_results": {"notes": ["By their coarse meshes of k-points, the list's energies can be several meV off.", "The polarisation is averaged over about 0.1 eV, and is negative since it favours the minority spin.", "The magnetic order is undecided, since the lowest states are too close to rank with confidence. One of them has opposed spins and no net moment, and the values are for another.", "This is the lowest state found from 19 collinear starts. The list's distances and energies, per Cu, are from rougher runs with fewer k-points, on the structure relaxed from parallel spins. With the full k-points, and relaxed only where that promised a gain, the best other state lies 2.4 meV per Cu higher.", "The electrons with a U may settle in several states, and this is the lowest that a search found in this cell.", "The ground state's Fermi level lies about 0.3 eV below a gap of about 2.0 eV, with 2 holes between them for every 14 atoms. It isn't a half-metal: the majority spin has a gap of 2.09 eV, but the Fermi level lies 0.14 eV below it.", "The crystal comes out as a metal with its U, which suits insulators: a U favours moments, and an order of charges or orbitals that would open a gap can be missed."]}}